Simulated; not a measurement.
{"formula": "Ba2V2Te2O11", "space_group": "P2_1/m", "property": "relaxed structure and ground state", "method": {"name": "AM05", "program": "VASP 6.6.1", "in_general": "The crystal is relaxed with density functional theory in VASP, a plane-wave PAW code, using AM05, a GGA functional, with spin. DFT starts from a learned potential's guess (PET-MAD or PET-OMat) where that lies near the starting structure, and from the starting structure too where the guess goes far. A few collinear magnetic orders are tried wherever a moment survives, and the relaxation keeps the starting symmetry unless such an order lowers it. All this is at 0 K, for perfectly ordered crystals, without zero-point energy, spin–orbit coupling, a Hubbard U or long-range dispersion forces. VASP gives the energies, forces and stresses, and our own optimiser moves the atoms and the cell, with the stress corrected for the finite cutoff."}, "structure": {"cell": {"a": 7.552, "b": 7.688, "c": 9.622, "beta": 93.91}, "sites": [["Ba", "2e", 0.1333, 0.25, 0.3552], ["Ba", "2e", 0.86, 0.25, 0.9222], ["V", "2e", 0.392, 0.25, 0.0793], ["V", "2e", 0.6853, 0.25, 0.5085], ["Te", "4f", 0.2869, 0.0348, 0.7426], ["O", "2e", 0.1976, 0.25, 0.6475], ["O", "2e", 0.3389, 0.25, 0.8942], ["O", "2e", 0.4853, 0.25, 0.4295], ["O", "2e", 0.6189, 0.25, 0.1188], ["O", "2e", 0.6785, 0.25, 0.6792], ["O", "4f", 0.0772, 0.5178, 0.8224], ["O", "4f", 0.1946, 0.5679, 0.5539], ["O", "4f", 0.3014, 0.0753, 0.1478]], "relaxed_in": "AM05", "starting_structure": "a measured one from the Crystallography Open Database", "before_relaxation": {"space_group": "P2_1/m", "cell": {"a": 7.508, "b": 7.669, "c": 9.571, "beta": 93.57}, "sites": [["Ba", "2e", 0.128, 0.25, 0.3601], ["Ba", "2e", 0.8707, 0.25, 0.9299], ["V", "2e", 0.3898, 0.25, 0.077], ["V", "2e", 0.6846, 0.25, 0.5144], ["Te", "4f", 0.2884, 0.0362, 0.739], ["O", "2e", 0.1929, 0.25, 0.6481], ["O", "2e", 0.3382, 0.25, 0.8904], ["O", "2e", 0.4839, 0.25, 0.437], ["O", "2e", 0.6163, 0.25, 0.1204], ["O", "2e", 0.6766, 0.25, 0.6842], ["O", "4f", 0.0812, 0.5203, 0.8214], ["O", "4f", 0.1947, 0.5665, 0.5503], ["O", "4f", 0.2966, 0.0747, 0.1442]]}}, "values": {"volume_Å3_per_atom": 16.39, "density_g_per_cm3": 4.81, "band_gap_eV": 3.24, "least_direct_gap_eV": 3.27, "magnetic_order": "none"}, "measured": ["Measured at an unlisted temperature: a = 7.508 Å, b = 7.669 Å, c = 9.571 Å and β = 93.57° (Zhang et al., Inorganic Chemistry, 2010; COD 4317374). The relaxed volume is 1.3% larger. In the measured cell, the relaxed fractional coordinates put every atom within 0.11 Å of its measured place."], "notes_on_the_results": {"notes": ["Relaxed Ba₂V₂Te₂O₁₁: space group P2_1/m, 34 atoms in the primitive cell, 16.39 Å³ per atom, 4.81 g/cm³", "Neighbours: Ba1 has 10 O at 2.71 to 3.12 Å. Ba2 has 8 O at 2.63 to 3.05 Å [1 more O at 3.64 Å]. V1 and V2 have 4 O at 1.64 to 1.80 Å [VO₄ tetrahedron, angles 103 to 113°]. Te has 4 O at 1.85 to 2.22 Å. O1 has 2 Te at 1.99 Å (113° apart) and 1 Ba at 2.82 Å. O2 has 1 V at 1.80 Å and 2 Te at 2.22 Å. O3, O4 and O5 have 1 V at 1.64 to 1.73 Å and 1 Ba at 2.63 to 2.71 Å. O6 has 1 Te at 1.85 Å and 3 Ba (1 at 2.84, 1 at 2.87 and 1 at 3.05 Å). O7 has 1 V at 1.79 Å, 1 Te at 2.06 Å (V–O–Te 116°) and 2 Ba at 3.03 and 3.12 Å. O8 has 1 V at 1.66 Å and 2 Ba at 2.78 and 2.84 Å. The shortest Ba–V distance is 3.40 Å.", "Elemental O couldn't be calculated in AM05, so there is no formation energy.", "Magnetism: no moments survive from a start with parallel spins.", "Band gap (AM05): 3.24 eV, indirect, from the zone-boundary point k = (0.5, 0, 0) to the zone-boundary point k = (0.5, 0, −0.5). The least direct gap is 3.27 eV, at the zone-boundary point k = (0.5, 0, 0). Here k is in the reciprocal axes of the conventional cell."]}, "run_times": {"this_calculation": ["The learned potential PET-OMat, first guess at the structure, which DFT may not use (34 atoms): 14 s on 4 vCPUs (Intel Xeon).", "VASP, AM05 single point, 2 runs (34 atoms): 5.2 min (36 k-points) and 23 min (12 k-points, spin-polarised, light settings) on 32 vCPUs.", "The learned potential PET-OMat, finite-difference Hessian to precondition DFT's relaxation (34 atoms): 17 s on 4 vCPUs (AMD EPYC).", "VASP, AM05 relaxation (34 atoms, 12 k-points, 7 steps): 18 min on 32 vCPUs (AMD EPYC).", "VASP, AM05 single point with band energies (34 atoms, 3×3×3 k-mesh, bands at 75 k-points): 11 min on 32 vCPUs (Intel Xeon).", "Together these used 31 vCPU-hours."]}}